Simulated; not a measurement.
{"material": "amorphous SiO₂/largely crystalline HfO₂ with an oxide layer of 75% Gd and 25% Dy", "family": "dipole layers between amorphous silica and largely crystalline hafnia", "design": {"dopant": "Dy", "codopant": "Gd", "share": 75}, "added_cations_1e14_per_cm2": {"Dy": 1.81, "Gd": 5.44}, "method": "Learned potentials made this structure. NEP89 quenched the two films, and PET-MAD relaxed them, and then, with every mass set to 25 u, melted the middle of the stack at 5000 K, held it at 3200 K for 4.5 ps, cooled it to 1400 K in 9 ps and then to 100 K, and relaxed it. r²SCAN in VASP at 420 eV (PAW, Γ point, dipole correction) then relaxed it for up to 12 steps, towards 0.12 eV/Å. Atoms tagged 0 stayed where the potentials put them, and those tagged 2 moved as one body. A threshold shift is the vacuum step of a blank, which is the same stack with a layer of HfO₂, less this stack's. The learned potential is poor for open 4f shells, so it melted Y in place of Dy, and only the DFT relaxation tells the two apart. There Dy is trivalent, with its 4f electrons held in the core, so their levels are left out of the gap. The learned potential is poor for open 4f shells, so it melted Y in place of Gd, and only the DFT relaxation tells the two apart. There Gd is trivalent, with its 4f electrons held in the core, so their levels are left out of the gap. Our DFT code has no PAW file of Eu, Gd or Yb with 4f in the core, so VASP calculated these cells. The undoped ones are our DFT code's.", "check_against_measurements": "This method missed its check: for six elements, differences between mean shifts were 0.32 V off, where 0.25 was allowed and predicting no change gives 0.44. That supports a large change's direction, and not its size. The other quantities are unchecked. Measured with Dy alone, in other stacks: about −0.25 V from a 1 nm cap, of which an unknown share reached the interface (Van Elshocht et al., Journal of Vacuum Science and Technology B 27, 209, 2009). Measured with Gd alone, in other stacks: about −0.35 V from a cap of unknown dose, though +0.11 V without the gate's silicon overlayer (Caraveo-Frescas et al., Applied Physics Letters, 2012).", "limits": "There is no silicon channel, gate metal or fixed charge, and the layer was put at the interface by hand. The potentials have no explicit long-range electrostatics. PET-MAD's energies favour large dipoles more than r²SCAN's do, so it probably exaggerates differences between layers. The slab's free faces can set its gap. The melt's height is fixed by an assumed volume for each oxide, which the added thickness mostly repeats.", "note": "This is one small glass. Its step scatters from glass to glass by 0.6 to 1.2 V, depending on the layer, so only the mean of many is a prediction. A state's shares are of its weight inside VASP's PAW spheres, and another division would give other shares.", "caution": "Some of these results are doubtful; see the notes after them.", "zero_of_the_shifts": "The blank only adds HfO₂ to HfO₂, which should shift nothing, yet its vacuum step lies 0.26 ± 0.05 V from that of the stack with no layer, for an unknown cause. So the zero of these shifts is unsure by about that much, and those from the blank were mostly more negative than the measured ones.", "threshold_shift_of_all_cells_V": {"mean": -0.475, "standard_error": 0.069, "cells": 128, "mean_from_the_stack_with_no_layer": -0.21}, "r2SCAN": {"vacuum_step_hafnia_less_silica_eV": -2.694, "slab_gap_eV": 2.772, "highest_filled_state_shares": {"Si": 0.01, "O": 0.96, "Hf": 0.0, "Gd": 0.03, "Dy": 0.0}, "lowest_empty_state_shares": {"Si": 0.0, "O": 0.14, "Hf": 0.84, "Gd": 0.02, "Dy": 0.0}, "threshold_shift_V": 0.719, "largest_force_left_eV_per_angstrom": 0.105, "dopants": {"Dy": {"effective_coordination_number": 5.47, "oxygen_bond_angstrom": 2.232, "share_of_its_oxygens_on_Si": 0.33, "share_of_its_oxygens_on_Hf": 0.83}, "Gd": {"effective_coordination_number": 5.88, "oxygen_bond_angstrom": 2.334, "share_of_its_oxygens_on_Si": 0.44, "share_of_its_oxygens_on_Hf": 0.68}}, "Si_O_Si_bridges": 41, "oxygens_on_one_Si": 15, "O_O_bonds": 0}, "structure_from_the_learned_potentials": {"cell_angstrom": [10.5, 10.5, 29.0], "elements": "Si Si O O O Si O Si Si O O Si O O Si O O O O O O Si O O Si Si Si Si O O O Si O O O O Si O Si O O O O O Si O O O Si O O Si O Si O O Si O O O Si O Si O O O O O Si O Si O O O O Hf O Hf O Hf O O Hf O Hf Hf O O Hf O O O Hf O Hf O Hf O O O Hf O Hf O Hf Hf O Hf O O O O O O O O O O O O Hf O O O O Hf Hf O O Hf O O O Hf Hf Hf O Hf O O Hf O O O Gd Dy Gd O O O O O Gd O O O Dy Gd O O Gd O O Gd", "tags": "01101100010001111011011010111101100111011111110010010011101000001100010021211111222212222112121221111122111221211121212122121212122221222111221111111111111111111111", "positions_angstrom": [[5.265, 9.789, 6.118], [7.411, 5.866, 9.122], [10.02, 7.184, 11.911], [4.364, 3.748, 6.523], [8.465, 5.2, 10.213], [3.8, 6.429, 12.555], [2.082, 4.79, 7.174], [4.171, 7.804, 8.132], [0.012, 1.104, 6.845], [1.307, 8.879, 11.014], [4.382, 6.175, 7.851], [0.307, 8.926, 5.854], [2.952, 1.602, 7.328], [0.959, 0.928, 11.659], [8.802, 8.153, 11.293], [2.396, 1.653, 16.355], [6.22, 4.668, 16.045], [5.263, 8.869, 7.496], [10.108, 3.163, 10.948], [7.3, 7.745, 11.63], [6.665, 4.502, 8.644], [5.724, 8.052, 10.729], [1.815, 2.93, 9.057], [0.81, 10.486, 5.957], [8.706, 0.054, 13.281], [8.231, 9.89, 6.09], [1.038, 7.708, 12.112], [5.587, 3.564, 15.048], [1.154, 8.298, 13.655], [4.813, 7.587, 12.105], [0.596, 0.721, 8.343], [0.682, 5.28, 16.458], [2.256, 6.602, 12.044], [3.448, 6.298, 5.482], [4.139, 8.991, 5.192], [4.021, 4.078, 15.042], [2.041, 10.317, 11.173], [8.126, 2.693, 9.362], [2.056, 1.378, 8.661], [6.172, 3.609, 13.538], [9.171, 8.276, 9.702], [9.428, 10.118, 14.71], [6.332, 6.908, 9.644], [9.859, 5.98, 15.812], [9.283, 3.859, 9.77], [3.186, 10.064, 12.29], [1.498, 8.148, 5.062], [10.365, 4.466, 8.65], [0.009, 2.165, 12.146], [6.758, 9.815, 5.432], [2.825, 8.132, 7.273], [6.514, 3.081, 9.339], [8.307, 6.558, 7.943], [2.994, 7.885, 5.665], [4.242, 8.065, 9.712], [2.71, 0.449, 9.814], [5.144, 3.583, 12.221], [8.932, 0.849, 6.482], [7.131, 0.171, 13.772], [9.318, 9.075, 5.164], [3.603, 5.219, 6.743], [0.397, 2.699, 6.735], [4.455, 2.186, 7.13], [5.073, 0.924, 6.293], [6.001, 3.098, 10.92], [1.329, 3.865, 16.023], [5.297, 2.321, 8.529], [10.45, 8.149, 7.272], [1.056, 3.74, 7.843], [5.865, 9.683, 10.868], [9.045, 8.014, 8.101], [8.076, 9.159, 7.523], [2.144, 5.71, 23.878], [5.603, 9.755, 20.144], [9.14, 5.71, 23.874], [3.965, 5.93, 16.146], [7.066, 7.367, 18.626], [2.186, 2.982, 17.838], [5.555, 7.176, 16.434], [0.466, 0.792, 19.797], [9.133, 2.9, 23.934], [2.139, 0.459, 23.884], [0.391, 1.751, 23.512], [0.395, 0.498, 21.928], [9.231, 3.268, 18.653], [9.147, 9.589, 22.414], [9.145, 0.461, 23.886], [0.39, 3.224, 22.126], [3.892, 6.999, 23.51], [9.165, 1.89, 20.121], [7.832, 4.813, 18.141], [5.642, 8.149, 23.937], [7.574, 5.871, 19.883], [5.638, 0.459, 23.87], [9.126, 8.638, 18.662], [7.4, 0.492, 21.928], [2.143, 4.337, 22.407], [9.198, 4.567, 20.275], [2.221, 1.881, 19.696], [0.297, 4.826, 18.052], [7.417, 0.753, 19.823], [7.466, 9.966, 18.263], [9.137, 4.335, 22.408], [7.378, 5.746, 21.928], [0.467, 6.03, 19.787], [3.993, 0.798, 19.828], [3.725, 4.64, 17.785], [5.635, 4.339, 22.411], [2.144, 2.902, 23.935], [5.719, 2.151, 15.884], [2.142, 8.152, 23.936], [4.119, 2.093, 18.095], [2.146, 9.892, 20.184], [9.103, 9.863, 20.307], [7.396, 8.47, 22.125], [0.254, 9.952, 18.306], [5.637, 5.707, 23.889], [2.168, 9.034, 16.27], [3.88, 0.49, 21.923], [9.206, 7.127, 20.044], [5.643, 9.581, 22.407], [5.635, 2.9, 23.935], [1.979, 4.61, 20.209], [3.893, 8.466, 22.117], [3.881, 7.507, 18.251], [3.887, 1.75, 23.504], [2.067, 8.687, 18.412], [3.889, 3.214, 22.109], [5.76, 4.858, 20.047], [7.391, 6.999, 23.512], [0.395, 8.47, 22.115], [0.396, 5.747, 21.923], [7.385, 3.22, 22.115], [4.208, 0.762, 16.458], [0.395, 7.003, 23.506], [2.144, 9.588, 22.409], [3.896, 5.743, 21.926], [5.548, 8.678, 18.027], [5.761, 1.899, 19.963], [1.992, 7.26, 19.923], [7.388, 1.753, 23.506], [9.147, 8.149, 23.938], [3.769, 6.695, 14.202], [7.7, 2.095, 17.997], [3.139, 8.936, 14.263], [3.699, 5.853, 19.722], [7.631, 6.345, 16.517], [9.068, 9.578, 12.065], [9.156, 1.54, 12.809], [4.381, 4.993, 12.103], [0.299, 2.178, 18.16], [8.588, 8.414, 16.601], [7.689, 0.087, 16.055], [5.672, 9.813, 16.363], [3.843, 10.062, 18.176], [4.106, 2.407, 12.566], [2.506, 2.56, 14.289], [0.137, 8.274, 15.633], [3.907, 0.485, 14.524], [1.94, 6.327, 16.303], [5.855, 3.416, 18.203], [0.302, 7.519, 18.054], [0.808, 2.982, 13.251], [5.265, 0.424, 12.395]]}, "structure_after_r2SCAN": {"cell_angstrom": [10.5, 10.5, 29.0], "elements": "Si Si O O O Si O Si Si O O Si O O Si O O O O O O Si O O Si Si Si Si O O O Si O O O O Si O Si O O O O O Si O O O Si O O Si O Si O O Si O O O Si O Si O O O O O Si O Si O O O O Hf O Hf O Hf O O Hf O Hf Hf O O Hf O O O Hf O Hf O Hf O O O Hf O Hf O Hf Hf O Hf O O O O O O O O O O O O Hf O O O O Hf Hf O O Hf O O O Hf Hf Hf O Hf O O Hf O O O Gd Dy Gd O O O O O Gd O O O Dy Gd O O Gd O O Gd", "tags": "01101100010001111011011010111101100111011111110010010011101000001100010021211111222212222112121221111122111221211121212122121212122221222111221111111111111111111111", "positions_angstrom": [[5.265, 9.789, 6.118], [7.444, 5.846, 9.125], [10.166, 7.214, 11.895], [4.364, 3.748, 6.523], [8.474, 5.154, 10.224], [3.913, 6.386, 12.369], [2.082, 4.79, 7.174], [4.171, 7.804, 8.132], [0.012, 1.104, 6.845], [1.411, 8.961, 10.976], [4.382, 6.175, 7.851], [0.307, 8.926, 5.854], [2.952, 1.602, 7.328], [1.188, 1.018, 11.817], [8.908, 8.148, 11.283], [2.585, 1.623, 16.175], [6.399, 4.648, 15.785], [5.263, 8.869, 7.496], [10.179, 3.123, 10.87], [7.416, 7.745, 11.674], [6.665, 4.502, 8.644], [5.799, 8.074, 10.696], [1.82, 2.931, 9.057], [0.81, 10.486, 5.957], [8.878, 0.081, 13.188], [8.231, 9.89, 6.09], [1.192, 7.738, 12.021], [5.76, 3.464, 14.872], [1.466, 8.318, 13.547], [4.899, 7.643, 12.104], [0.596, 0.721, 8.343], [1.0, 5.349, 16.297], [2.382, 6.603, 11.854], [3.448, 6.298, 5.482], [4.139, 8.991, 5.192], [4.191, 3.931, 14.918], [2.179, 10.375, 11.174], [8.176, 2.669, 9.278], [2.056, 1.378, 8.661], [6.244, 3.487, 13.329], [9.224, 8.255, 9.693], [9.652, 10.211, 14.606], [6.396, 6.897, 9.686], [10.22, 6.078, 15.615], [9.308, 3.834, 9.74], [3.416, 10.09, 12.162], [1.498, 8.148, 5.062], [10.365, 4.466, 8.65], [0.125, 2.248, 12.133], [6.758, 9.815, 5.432], [2.825, 8.132, 7.273], [6.568, 3.042, 9.26], [8.307, 6.558, 7.943], [2.994, 7.885, 5.665], [4.292, 8.056, 9.72], [2.764, 0.492, 9.793], [5.184, 3.577, 12.045], [8.932, 0.849, 6.482], [7.304, 0.18, 13.656], [9.318, 9.075, 5.164], [3.603, 5.219, 6.743], [0.397, 2.699, 6.735], [4.455, 2.186, 7.13], [5.073, 0.924, 6.293], [6.082, 2.936, 10.847], [1.634, 3.921, 15.872], [5.297, 2.321, 8.529], [10.45, 8.149, 7.272], [1.056, 3.74, 7.843], [6.022, 9.687, 10.776], [9.045, 8.014, 8.101], [8.076, 9.159, 7.523], [2.439, 5.754, 23.638], [5.907, 9.809, 19.987], [9.434, 5.754, 23.634], [4.239, 5.844, 15.929], [7.315, 7.351, 18.407], [2.487, 2.977, 17.628], [5.767, 7.156, 16.216], [0.749, 0.807, 19.552], [9.428, 2.944, 23.694], [2.433, 0.503, 23.644], [0.686, 1.795, 23.272], [0.689, 0.542, 21.688], [9.526, 3.29, 18.438], [9.441, 9.632, 22.174], [9.439, 0.505, 23.646], [0.685, 3.268, 21.886], [4.186, 7.043, 23.27], [9.452, 1.914, 19.898], [8.13, 4.827, 17.884], [5.936, 8.193, 23.697], [7.858, 5.872, 19.63], [5.932, 0.503, 23.63], [9.412, 8.649, 18.448], [7.694, 0.536, 21.688], [2.437, 4.381, 22.167], [9.475, 4.582, 20.053], [2.517, 1.873, 19.475], [0.542, 4.879, 17.863], [7.714, 0.767, 19.608], [7.708, 9.953, 18.091], [9.432, 4.379, 22.168], [7.672, 5.79, 21.688], [0.756, 6.068, 19.574], [4.298, 0.813, 19.612], [4.02, 4.604, 17.606], [5.929, 4.383, 22.171], [2.439, 2.945, 23.695], [5.982, 2.085, 15.731], [2.436, 8.196, 23.696], [4.38, 2.044, 17.857], [2.417, 9.903, 19.974], [9.405, 9.894, 20.077], [7.691, 8.514, 21.885], [0.53, 9.981, 18.056], [5.932, 5.751, 23.649], [2.619, 9.129, 16.112], [4.174, 0.534, 21.683], [9.478, 7.129, 19.8], [5.937, 9.625, 22.167], [5.929, 2.944, 23.695], [2.256, 4.632, 19.994], [4.188, 8.51, 21.877], [4.202, 7.534, 18.144], [4.181, 1.794, 23.264], [2.415, 8.676, 18.252], [4.184, 3.258, 21.87], [6.07, 4.848, 19.855], [7.686, 7.043, 23.272], [0.689, 8.514, 21.875], [0.691, 5.791, 21.683], [7.679, 3.264, 21.876], [4.355, 0.675, 16.265], [0.689, 7.047, 23.266], [2.438, 9.631, 22.169], [4.191, 5.787, 21.686], [5.838, 8.66, 17.797], [6.06, 1.91, 19.712], [2.295, 7.261, 19.739], [7.682, 1.797, 23.266], [9.442, 8.193, 23.698], [3.904, 6.475, 14.022], [8.027, 2.078, 17.76], [3.576, 8.869, 14.024], [3.999, 5.842, 19.504], [7.922, 6.356, 16.197], [9.226, 9.595, 11.988], [9.271, 1.58, 12.733], [4.583, 5.038, 11.798], [0.599, 2.224, 17.976], [8.862, 8.414, 16.45], [7.876, 0.278, 15.934], [5.903, 9.804, 16.167], [4.154, 10.038, 18.038], [4.051, 2.501, 12.38], [2.59, 2.518, 14.104], [0.46, 8.427, 15.522], [4.2, 0.516, 14.32], [2.289, 6.37, 16.25], [6.128, 3.403, 17.96], [0.622, 7.569, 17.895], [0.826, 3.151, 13.239], [5.496, 0.596, 12.209]]}, "notes_on_the_results": {"known_limit": "Where our DFT code holds a lanthanide's 4f shell in the core, it uses pslibrary's PAW files with an added f projector. That projector was set by agreement with VASP, so a repeat in VASP isn't wholly independent. "}, "run_times": ["melt and quench of 2 cells with the learned potential PET-MAD, 64 runs (164 atoms): 1,963 to 4,196 s each on 4 vCPUs (AMD EPYC, Intel Xeon).", "r²SCAN relaxation in VASP, 128 runs (164 atoms): 984 to 3,728 s each on 16 vCPUs (AMD EPYC, Intel Xeon).", "HSE06 single point in VASP, 4 runs (164 atoms): 1,331 to 1,927 s each on 16 vCPUs (AMD EPYC, Intel Xeon)."]}